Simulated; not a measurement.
{"material": "amorphous In₇₅Zn₂₅ oxide", "family": "amorphous oxide semiconductors", "design": {"base": "In", "second": "Zn", "second_percent": 25, "third": null, "third_percent": 0, "fourth": null, "fourth_percent": 0}, "nominal_atomic_percent": {"In": 31.58, "O": 57.89, "Zn": 10.53}, "method": "One cell of this glass, which learned potentials quenched from the melt and DFT then relaxed. One cell's values scatter about the glass's. Springs kept the hot anions from pairing. So fast a quench leaves more disorder than a real glass has, and the composition may really crystallise or unmix. VASP then calculated the cells in r²SCAN+rVV10 at one k-point, without spin. A cell counts as relaxed if no force is over 0.15 eV/Å. A learned potential proposes how the ions follow a strain or a field, and directions in which it slides are pinned. That can leave one cell's modulus a fifth too high. The moduli are Voigt's averages, an upper bound. Neighbours are counted within 1.32 times the cation's usual distance to its three nearest anions, and their means are over the cations. The mean bond length averages each kind of bond's median. The formation energy is from the elements' crystals and molecules, whose runs had their own cutoff and k-meshes, with no correction. The electrons' responses are plain r²SCAN's. ε∞ is from our DFT code, by perturbation theory on a 3×3×3 mesh, with the cells as VASP had relaxed them. The ions' part of κ is VASP's, with Born charges from a finite field at one k-point. The spectrum is VASP's, of independent electrons on a 3×3×3 mesh, with the empty bands raised by HSE06's shift. Tauc's line is fitted where α is 30,000 to 200,000 per cm, and no gap is given where it ends well below the cells' lowest transitions. The index is at 633 nm, from our DFT code's ε∞, with that spectrum's dispersion.", "check_against_measurements": {"summary": "Against measurements on dense films and bulk glasses of oxides and oxynitrides, this method's mean error, and its root-mean-square error in a change, were: density 1% low and 5% (45 cases); Young's modulus 18% low and 21% (29 cases); index 1% high and 3% (34 cases); dielectric constant κ 3% low and 37% (76 cases); Tauc gap 13% low and 23% (31 cases, and 1 with no value). Over amorphous materials of all sorts, they were 1% high and 2% for 50 bond lengths, and 1% high and 13% for 53 coordination numbers. No formation energy or thermal conductivity was compared. Those cases had ε∞ from VASP's finite field at one k-point, so the index and κ with our DFT code's ε∞ haven't been compared with measurements.", "properties": {"density": {"bar": "met", "least_change_taken_as_resolved": "12%"}, "Young's modulus": {"bar": "missed, with an error in a change of 21% (23% among films), against a bar of 11% and 64% for predicting no change", "least_change_taken_as_resolved": "26%"}, "refractive index": {"bar": "missed, with an error in a change of 4.1% among films, against a bar of 3.5% and 19% for predicting no change", "least_change_taken_as_resolved": "7%"}, "dielectric constant κ": {"bar": "missed, with an error in a change of 37% (45% among films), against a bar of 15% and 90% for predicting no change", "least_change_taken_as_resolved": "57%"}, "mean bond length": {"bar": "missed, with an error in a change of 2.7% among films, against a bar of 2% and 22% for predicting no change", "least_change_taken_as_resolved": "4%"}, "mean coordination number": {"bar": "missed, with an error in a change of 13% (15% among films), against a bar of 10% and 69% for predicting no change", "least_change_taken_as_resolved": "17%"}}}, "atoms_in_the_cell": {"In": 32, "O": 58, "Zn": 10}, "density_g_per_cm3": 6.639, "youngs_modulus_gpa": 110.83, "mean_coordination": 5.333, "mean_bond_length_angstrom": 2.127, "formation_energy_ev_per_atom": -1.727, "static_dielectric_constant": 16.56, "refractive_index": 2.228, "bulk_modulus_gpa": 98.759, "shear_modulus_gpa": 42.206, "electronic_dielectric_constant": 4.577, "hse06_gap_between_levels_at_gamma_ev": 2.128, "failures": [], "structure_from_the_learned_potential": {"cubic_cell_side_angstrom": 10.994, "positions_angstrom": {"In": [[10.791, 8.523, 2.71], [4.288, 0.772, 3.626], [6.565, 0.098, 9.675], [3.574, 9.487, 9.151], [6.478, 7.792, 9.049], [0.698, 8.814, 6.528], [1.313, 3.396, 7.334], [9.479, 3.497, 5.548], [6.052, 3.84, 9.357], [3.552, 6.989, 7.184], [8.798, 5.942, 3.264], [0.261, 0.578, 3.546], [2.831, 5.103, 10.622], [6.091, 5.86, 0.886], [8.044, 8.55, 0.924], [6.535, 3.353, 3.686], [10.042, 0.594, 6.365], [8.699, 3.232, 1.109], [6.415, 1.837, 6.841], [5.788, 7.165, 3.922], [4.033, 4.117, 6.024], [6.827, 5.678, 6.68], [4.304, 8.466, 1.132], [1.199, 5.964, 5.083], [0.781, 8.236, 10.187], [2.573, 3.312, 2.928], [2.913, 9.007, 4.055], [9.619, 6.021, 10.486], [8.482, 8.444, 5.43], [0.527, 2.802, 10.713], [7.667, 0.22, 3.261], [3.571, 1.998, 9.597]], "O": [[5.093, 1.033, 10.764], [4.839, 8.497, 7.689], [4.259, 6.516, 0.158], [0.366, 10.363, 1.796], [6.901, 4.005, 0.294], [8.659, 3.874, 3.731], [7.237, 2.057, 2.132], [1.991, 8.263, 8.324], [10.209, 7.256, 8.903], [8.24, 10.545, 1.366], [3.022, 0.335, 8.428], [4.357, 3.658, 10.741], [8.826, 8.076, 3.149], [9.542, 5.167, 1.461], [9.753, 3.911, 10.121], [1.057, 6.216, 10.827], [2.607, 5.188, 7.15], [7.612, 6.791, 10.661], [10.447, 7.284, 5.828], [6.436, 5.334, 2.864], [2.202, 1.301, 3.063], [6.1, 3.683, 5.714], [2.736, 2.447, 6.112], [9.361, 10.785, 4.326], [0.243, 6.464, 3.259], [2.722, 4.718, 4.342], [2.308, 7.68, 5.624], [4.811, 2.868, 7.942], [8.491, 1.954, 6.56], [4.607, 2.723, 2.77], [1.649, 4.01, 1.226], [1.972, 3.574, 9.349], [6.099, 10.96, 7.604], [9.558, 9.629, 6.865], [6.206, 1.146, 4.52], [2.526, 9.16, 0.031], [5.77, 5.749, 8.547], [10.142, 7.946, 0.691], [3.872, 7.528, 3.048], [0.901, 9.536, 4.266], [10.213, 1.832, 1.053], [6.265, 7.866, 1.824], [6.547, 9.098, 4.74], [8.574, 4.602, 7.317], [10.935, 2.015, 5.028], [10.868, 2.012, 8.208], [0.044, 4.674, 6.279], [5.288, 9.16, 10.297], [1.85, 1.158, 10.691], [3.839, 10.479, 5.287], [10.724, 10.128, 9.783], [7.691, 6.478, 4.935], [7.334, 2.127, 9.06], [7.832, 9.444, 9.809], [4.96, 6.194, 5.735], [3.723, 10.217, 2.324], [7.782, 7.52, 7.4], [0.984, 10.827, 6.864]], "Zn": [[9.049, 2.93, 8.504], [9.311, 9.056, 8.68], [0.954, 0.369, 8.885], [2.202, 10.875, 1.129], [5.569, 2.456, 0.985], [9.995, 10.934, 0.474], [9.722, 6.214, 7.306], [2.752, 0.587, 6.488], [5.531, 9.738, 6.244], [0.554, 5.583, 1.624]]}}, "structure_relaxed_by_dft": {"cubic_cell_side_angstrom": 10.955, "positions_angstrom": {"In": [[10.746, 8.511, 2.719], [4.246, 0.785, 3.631], [6.551, 0.091, 9.665], [3.561, 9.472, 9.114], [6.447, 7.764, 9.018], [0.698, 8.795, 6.493], [1.318, 3.38, 7.312], [9.431, 3.498, 5.536], [6.06, 3.827, 9.323], [3.539, 6.973, 7.166], [8.759, 5.932, 3.237], [0.163, 0.671, 3.389], [2.826, 5.088, 10.556], [6.062, 5.813, 0.869], [8.019, 8.505, 0.905], [6.503, 3.33, 3.684], [10.032, 0.599, 6.28], [8.678, 3.189, 1.194], [6.393, 1.816, 6.813], [5.764, 7.145, 3.891], [4.034, 4.115, 6.004], [6.809, 5.669, 6.657], [4.289, 8.44, 1.121], [1.187, 5.952, 5.066], [0.769, 8.212, 10.155], [2.539, 3.298, 2.953], [2.874, 8.982, 4.024], [9.592, 5.963, 10.447], [8.467, 8.421, 5.405], [0.541, 2.782, 10.744], [7.55, 0.104, 3.295], [3.566, 2.0, 9.568]], "O": [[5.066, 1.023, 10.736], [4.823, 8.481, 7.656], [4.242, 6.501, 0.139], [0.373, 10.294, 1.752], [6.907, 3.96, 0.31], [8.628, 3.858, 3.703], [7.202, 1.998, 2.166], [1.976, 8.244, 8.295], [10.178, 7.212, 8.87], [8.184, 10.503, 1.367], [3.025, 0.355, 8.389], [4.365, 3.664, 10.703], [8.78, 8.065, 3.133], [9.518, 5.135, 1.461], [9.736, 3.83, 10.132], [1.051, 6.186, 10.771], [2.606, 5.167, 7.152], [7.588, 6.732, 10.605], [10.403, 7.26, 5.791], [6.411, 5.305, 2.852], [2.173, 1.287, 3.018], [6.106, 3.696, 5.709], [2.73, 2.448, 6.04], [9.323, 10.754, 4.279], [0.238, 6.456, 3.249], [2.714, 4.728, 4.335], [2.302, 7.66, 5.604], [4.8, 2.863, 7.908], [8.461, 1.931, 6.519], [4.576, 2.728, 2.782], [1.66, 4.003, 1.23], [1.96, 3.549, 9.324], [6.096, 10.903, 7.593], [9.526, 9.61, 6.822], [6.147, 1.151, 4.56], [2.515, 9.123, 0.03], [5.732, 5.733, 8.513], [10.105, 7.899, 0.693], [3.848, 7.499, 3.03], [0.881, 9.539, 4.252], [10.232, 1.801, 1.219], [6.244, 7.832, 1.813], [6.558, 9.14, 4.658], [8.534, 4.579, 7.324], [10.886, 2.052, 4.941], [10.829, 1.997, 8.132], [0.039, 4.667, 6.274], [5.277, 9.137, 10.262], [1.839, 1.15, 10.654], [3.827, 10.425, 5.269], [10.667, 10.097, 9.736], [7.656, 6.471, 4.909], [7.314, 2.095, 9.04], [7.815, 9.398, 9.784], [4.945, 6.197, 5.707], [3.739, 10.186, 2.316], [7.747, 7.523, 7.366], [0.987, 10.799, 6.837]], "Zn": [[9.033, 2.879, 8.488], [9.26, 9.006, 8.618], [0.945, 0.37, 8.844], [2.211, 10.848, 1.138], [5.552, 2.441, 0.999], [9.94, 10.875, 0.466], [9.718, 6.171, 7.28], [2.749, 0.589, 6.453], [5.523, 9.712, 6.207], [0.573, 5.581, 1.623]]}}, "run_times": ["melt and quench on the learned potential PET-MAD-S 1.6, 6 runs (100 to 102 atoms): 2,387 to 3,920 s each on 16 vCPUs (AMD EPYC, Intel Xeon).", "r²SCAN response to a field in our DFT code, 4 runs (100 to 102 atoms): 31 to 38 s each on one H100."]}